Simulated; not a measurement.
{"formula": "K2NiO2", "space_group": "I4/mmm", "property": "Bader charges", "method": {"name": "r²SCAN+U (U = 2.4 eV on Ni), with Bader's analysis of the density", "program": "our DFT code", "known_error": "In our tests on over 100 crystals, our DFT code's and VASP's mean charges of an element differed by 0.01 e in the median, and by about 0.3 e at most, in perchlorates, where our DFT code's match a calculation with all the electrons."}, "notes": ["A Bader charge is not an oxidation state: in a salt it's usually smaller, and in an alloy it also counts how the atoms share the space.", "Our own script averages the atoms' charges, and gives any maximum of the density on a bond between two like atoms of a non-metal or metalloid to those atoms.", "The remaining notes are on the crystal's structure and ground state.", "In our tests on oxides, the gap in r²SCAN with a U missed measured ones by 0.5 eV on average, and was about as often too wide as too narrow.", "r²SCAN+U can choose the wrong magnetic order, or give one to a crystal that really has none."], "caution": "The crystal's structure or ground state is in some doubt; see the notes after the results.", "values": {"mean_charges_e": {"K": 0.83, "Ni": 0.75, "O": -1.2}, "mean_basin_volumes_Å3": {"K": 20.3, "Ni": 21.2, "O": 18.3}}, "structure": {"cell": {"a": 3.913, "c": 12.846}, "sites": [["K", "4e", 0, 0, 0.3431], ["Ni", "2a", 0, 0, 0], ["O", "4e", 0, 0, 0.1321]], "relaxed_in": "r²SCAN+U (U = 2.4 eV on Ni)", "starting_structure": "a measured one from the Crystallography Open Database"}, "ground_state": {"method": "r²SCAN+U", "program": "our DFT code", "energy_above_hull_meV_per_atom": 0, "magnetic_order": "antiferromagnetic"}, "notes_on_the_results": {"notes": ["The remaining notes are on the crystal's structure and ground state.", "The lowest calculated mixture of competing phases rests on the fitted energy of Ni, with which that metal's compounds are usually off by 0.1 eV for each of its atoms, and seldom by over 0.3. Alloys and other metal-rich compounds of Ni are left out in r²SCAN+U, and one of them might lower the mixture."]}, "run_times": {"this_property": ["Our DFT code, r²SCAN+U single point with Bader charges (10 atoms, 200 k-points, spin-polarised): 52 s on 4 vCPUs (AMD EPYC)."]}}